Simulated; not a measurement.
{"formula": "Al2GeO5", "space_group": "Pnnm", "property": "surface energy and band edges", "of": {"face": "(1 2 1)", "termination": "Al (out of AlO), with 2 O (out of Al2Ge2O7) at 0.33 Å, Al at 1.36 Å, O at 1.53 Å, Al2Ge2O5 (out of Al2Ge2O7) at 1.82 Å, O (out of AlO) at 2.10 Å and O at 2.29 Å beneath it as cut"}, "method": {"name": "r²SCAN on a slab, with HSE06 for the band edges that are marked so", "program": "dft", "known_error": "In our tests on ten faces, ionisation energies were on average 0.4 eV off in HSE06 and 0.8 in r²SCAN, and up to 1.1 and 1.7 too low (MgO), and seven faces' affinities 0.3 and 0.4 eV off on average, and up to 0.9 and 1.2; the surface energy is untested."}, "notes": ["The band edges are the crystal's own, and leave out the face's states in the gap.", "The cut isn't flat, but goes round some atoms.", "The cut breaks 15.1 Al–O (1.81 to 2.06 Å) bonds per nm², for the two new faces together.", "The slab is bare and stoichiometric. A learned potential (PET-OMat) chose its cut and starting positions, from which r²SCAN relaxed it, with its middle held. A reconstruction may have been missed.", "The remaining notes are on the crystal's structure and ground state.", "The gap in r²SCAN is typically 20 to 30% too narrow, by our tests."], "caution": "Some of these results are doubtful; see the notes after them.", "structure": {"cell": {"a": 7.933, "b": 8.049, "c": 5.664}, "sites": [["Al", "4e", 0, 0, 0.2431], ["Al", "4g", 0.1287, 0.3621, 0], ["Ge", "4g", 0.2461, 0.7531, 0], ["O", "4g", 0.0717, 0.1387, 0], ["O", "4g", 0.0973, 0.5969, 0], ["O", "4g", 0.4328, 0.6359, 0], ["O", "8h", 0.2281, 0.8775, 0.2511]], "relaxed_in": "r²SCAN", "starting_structure": "a calculated one from the Alexandria database", "slab": {"atoms": 192, "thickness_A": 18.2, "surface_cell": {"a": 9.75, "b": 12.64, "gamma": 104.5}}}, "values": {"surface_energy_J_per_m2": 1.34, "ionisation_energy_eV": 7.59, "electron_affinity_eV": 3.07, "ionisation_energy_hse06_eV": 8.44, "electron_affinity_hse06_eV": 2.74, "gap_at_face_eV": 3.49, "filled_surface_states_above_valence_top_eV": 0.9, "empty_surface_states_below_conduction_bottom_eV": 0.13, "tensile_surface_stress_averaged_over_directions_N_per_m": -0.1, "outer_atoms_move_out_from_slab_middle_A": {"Al": -0.43}}, "ground_state": {"method": "r²SCAN", "program": "dft", "energy_above_hull_meV_per_atom": 22, "magnetic_order": "none"}, "notes_on_the_results": {"notes": ["Relaxing forms new Al–O bonds of 1.94 Å in place of severed ones.", "It moves O atoms by up to 1.3 Å, so the values are of a face that has rearranged, and may no longer end as it was cut.", "The remaining notes are on the crystal's structure and ground state.", "The crystal lies 22 meV per atom above another structure of this formula, one built by analogy with a form of Al₂SiO₅, in space group P-1."]}, "run_times": {"this_property": ["The learned potential PET-OMat, first guess at the structure, which DFT may not use (32 atoms): 11 s on 4 vCPUs (AMD EPYC).", "The learned potential PET-OMat, screening and relaxations of candidate slabs, 3 runs (at most 128 atoms): from 2.4 min (1 face) to 14 min (12 faces) on 16 vCPUs (AMD EPYC), summing to 20 min.", "r²SCAN relaxation in a fixed cell, 6 runs (cell with vacuum): from 26 s (64 atoms, 6 k-points, 5 steps) to 2.2 min (192 atoms, 4 k-points, 6 steps) on 16 vCPUs (AMD EPYC), summing to 6.0 min.", "r²SCAN single point, 9 runs (cell with vacuum): from 17 s (64 atoms, 6 k-points) to 97 s (192 atoms, 6 k-points) on 16 vCPUs (AMD EPYC), summing to 6.0 min.", "r²SCAN single point, 3 runs (32 atoms): from 17 s (40 k-points) to 28 s (48 k-points) on 4 vCPUs (AMD EPYC), summing to 66 s.", "r²SCAN single point with band energies, 3 runs (cell with vacuum): from 63 s (96 atoms, 8 k-points, bands at 18 k-points) to 3.9 min (192 atoms, 6 k-points, bands at 14 k-points) on 16 vCPUs (AMD EPYC), summing to 6.2 min.", "r²SCAN single point with band energies, 2 runs (32 atoms, bands at 1 k-point): 12 s (16 k-points) and 14 s (36 k-points) on 4 vCPUs (AMD EPYC).", "HSE06 single point (32 atoms, 16 k-points): 16 s on 16 vCPUs (AMD EPYC).", "HSE06 single point (64 atoms, 6 k-points, cell with vacuum): 29 min on 16 vCPUs (AMD EPYC).", "HSE06 single point, 2 runs (cell with vacuum): 26 min (96 atoms, 4 k-points) and 55 min (128 atoms, 2 k-points) on 32 vCPUs (AMD EPYC).", "Together these used 61 vCPU-hours.", "These runs were for 3 cuts of its faces together."]}}